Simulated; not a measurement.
{"formula": "In2NpCl4F2", "space_group": "C2/m", "property": "relaxed structure and formation energy", "method": {"name": "r²SCAN+rVV10", "program": "dft", "known_error": "On compounds of Pa to Cm in our tests, with or without rVV10, it missed over 50 measured formation enthalpies by 0.07 to 0.08 eV per atom and 147 volumes by 2.2% on average."}, "notes": ["A learned potential took the relaxation's first steps, and DFT finished it. No distortion of lower symmetry was looked for, except any that an order of spins or orbitals brings, so the crystal may be unstable against one.", "The values with spin–orbit coupling rest on a further run, with no atom moved and the spins started along c. All the others leave it out. With Pa to Cm we haven't tested the coupling's effect on the formation energy against measurement, and it can differ much between functionals and between programs.", "The hull is built from a list of measured and predicted phases of these elements, in the same method. Most of those were relaxed by a learned potential and then loosely by DFT, which in a few left the potential's cell as it was.", "In our tests the cohesive energies of Th to Cm missed by up to 1 eV per atom.", "The cohesive energy is relative to free atoms, and not to free molecules.", "Our list of phases has no other structure of this formula, so none was compared.", "A partly filled 5f shell has several states in r²SCAN, and a calculation can end in one that is up to 0.1 eV per atom above the lowest, with another gap and another ranking of the magnetic orders.", "The moments on neptunium are the spins alone, without the orbital moment, which opposes the spin and is usually as large or larger. The real moments on neptunium, and their order, may be quite different, or they may vanish.", "Neptunium has no stable isotope, so this crystal is radioactive.", "r²SCAN+rVV10 can choose the wrong magnetic order, or give one to a crystal that really has none."], "caution": "Some of these results are doubtful; see the notes after them.", "structure": {"cell": {"a": 11.181, "b": 7.422, "c": 5.526, "beta": 99.5}, "sites": [["In", "4i", 0.3187, 0, 0.6584], ["Np", "2a", 0, 0, 0], ["Cl", "8j", 0.1122, 0.2506, 0.7841], ["F", "4i", 0.1467, 0, 0.2954]], "relaxed_in": "r²SCAN+rVV10", "before_relaxation": {"source": "a calculated one from the Alexandria database", "space_group": "C2/m", "cell": {"a": 12.265, "b": 7.624, "c": 5.735, "beta": 100.92}, "sites": [["In", "4i", 0.2904, 0, 0.7029], ["Np", "2a", 0, 0, 0], ["Cl", "8j", 0.1101, 0.2441, 0.8077], ["F", "4i", 0.1304, 0, 0.2947]]}}, "values": {"formation_energy_eV_per_atom": -2.137, "energy_above_hull_meV_per_atom": 157, "cohesive_energy_eV_per_atom": 4.05, "band_gap_eV": 1.6, "gap_is_direct": true, "least_direct_gap_eV": 1.6, "density_g_per_cm3": 4.75, "volume_Å3_per_atom": 25.13, "magnetic_order": "ferromagnetic", "kind_of_order_is_decided_in_this_method": false, "net_moment_μB_per_formula_unit": 3.0, "formation_energy_with_spin_orbit_eV_per_atom": -2.132, "band_gap_with_spin_orbit_eV": 1.53, "dimensions_of_bonding": 0, "is_polar": false, "nearest_neighbours_Å": {"Np–F": 2.11, "In–F": 2.54, "Np–Cl": 2.64}, "neighbours": {"In": "1 F at 2.54 Å and 4 Cl (2 at 3.13 and 2 at 3.26 Å) [2 more Cl at 3.57 Å]", "Np": "2 F at 2.11 Å (180° apart) and 4 Cl at 2.64 Å [NpF₂Cl₄ octahedron]", "Cl": "1 Np at 2.64 Å and 2 In at 3.13 and 3.26 Å", "F": "1 Np at 2.11 Å and 1 In at 2.54 Å"}, "lowest_mixture_of_other_formulas": [{"formula": "In7Cl9", "space_group": "Pa-3", "share_of_atoms": 0.444, "formation_energy_eV_per_atom": -1.137, "structure_is_from": "the Materials Project"}, {"formula": "NpF3", "space_group": "P6_3cm", "share_of_atoms": 0.296, "formation_energy_eV_per_atom": -4.224, "structure_is_by_analogy": true}, {"formula": "NpCl3", "space_group": "P6_3/m", "share_of_atoms": 0.148, "formation_energy_eV_per_atom": -2.533, "structure_is_from": "the Materials Project"}, {"formula": "InCl3", "space_group": "C2/m", "share_of_atoms": 0.111, "formation_energy_eV_per_atom": -1.461, "structure_is_by_analogy": true}], "energy_above_that_mixture_meV_per_atom": 157}, "notes_on_the_results": {"notes": ["Another state ties with parallel spins, which are shown by convention.", "The lowest orders that were compared lie within 1 meV per magnetic atom of each other, so in this method the crystal would order only below about 10 K, if at all, unless other pairs of spins couple more strongly.", "The crystal's relaxation moved far from the starting structure.", "Through its 4 Cl and 1 F, In shares edges with 2 In and 1 Np, and corners with 3 Np. Through its 4 Cl and 2 F, Np shares edges with 2 In, and corners with 6 In.", "The strongest bonds, judged by their lengths, form separate In₂NpCl₄F₂ groups, and the shortest contact between those is In–Cl at 3.13 Å.", "The formation energy is relative to fcc In, α-Np, Cl₂ molecules and F₂ molecules.", "The magnetic order is undecided, since the lowest states are too close to rank with confidence.", "The gap depends on the order: in r²SCAN+rVV10 and on the same k-points, another state, with opposed spins and no net moment, has a gap that is 0.08 eV wider.", "The band gap is direct, at the zone-boundary point k = (0.5, 0.5, −0.5). Both edges of the gap belong to the majority spin. r²SCAN puts the filled 5f levels of neptunium too high and the empty ones too low, so the real gap may be much wider than r²SCAN's, as it was by 1.5 to 2 eV in our tests of three dioxides. Here k is in the reciprocal axes of the conventional cell."]}, "run_times": {"relaxation_and_ground_state": ["The learned potential PET-OMat, first guess at the structure, which DFT may not use (9 atoms): 8 s on 4 vCPUs (AMD EPYC).", "r²SCAN+rVV10 single point, 6 runs (9 atoms): from 25 s (48 k-points, light settings) to 62 s (36 k-points, spin-polarised) on 4 vCPUs (Intel Xeon), summing to 3.7 min.", "r²SCAN+rVV10 single point, 12 runs (spin-polarised, light settings): from 10 s to 25 s (both of those: 18 atoms, 24 k-points) on 16 vCPUs, summing to 3.6 min.", "r²SCAN+rVV10 relaxation, 5 runs (spin-polarised): from 30 s (9 atoms, 192 k-points, 2 steps) to 1.9 min (9 atoms, 36 k-points, 13 steps) on 16 vCPUs, summing to 4.3 min.", "r²SCAN+rVV10 single point with band energies, 2 runs (9 atoms, 192 k-points, spin-polarised): 21 s (bands at 97 k-points) and 30 s (bands at 7 k-points) on 16 vCPUs.", "r²SCAN+rVV10 single point with band energies (9 atoms, 30 k-points, bands at 15 k-points, spin-polarised): 75 s on 4 vCPUs (Intel Xeon).", "r²SCAN+rVV10+SOC single point with band energies (9 atoms, 30 k-points, bands at 15 k-points): 33 s on 16 vCPUs (AMD EPYC).", "Together these used 2.8 vCPU-hours."]}}